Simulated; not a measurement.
{"formula": "CrVS3", "space_group": "P2_1/m", "property": "magnetic ordering temperature, exchange couplings and magnons", "method": {"name": "r²SCAN fit to collinear orders' energies, with a classical Monte Carlo", "program": "The DFT code and UppASD 6.0.2", "known_error": "On insulators in our tests, it came within a quarter of the measured ordering temperature for 8 of 17, and was mostly too high."}, "notes": ["The magnons are from linear spin-wave theory without anisotropy.", "The Curie–Weiss temperature is much rougher than an ordering temperature, and can have the wrong sign where couplings compete.", "A coupling's neighbours are the number of such pairs that an atom of its first site has, on average.", "The model lacks the coupling between spins two steps apart along a row of neighbours that repeats every 3.47 Å. Where other fits of ours had such a coupling, it made 23 of 149 otherwise stable orders unstable, so a spiral isn't ruled out for the crystal.", "For Cr, Mn, Fe and Ni, r²SCAN's couplings are about 1.2 to 2.2 times too strong (judging by Alaei et al., arXiv:2504.15764). Classical spins order too low, which partly hides that in the temperature.", "The remaining notes are on the crystal's structure and ground state.", "r²SCAN can choose the wrong magnetic order, or give one to a crystal that really has none."], "caution": "Some of these results are doubtful; see the notes after them.", "values": {"neel_temperature_K": null, "mean_field_temperature_K": 648, "curie_weiss_temperature_K": 148, "model_keeps_the_order": true, "magnon_bandwidth_meV": 320, "fastest_magnon_speed_km_per_s": 8.4, "slowest_magnon_speed_km_per_s": 3.7, "mean_spins_with_what_they_induce_μB": {"Cr": 3.0, "V": 2.0}, "chief_couplings": [{"pair": "V–V", "distance_Å": 3.03, "neighbours": 2, "spins": "parallel", "J_meV": 73.4}, {"pair": "V–V", "distance_Å": 3.47, "neighbours": 2, "spins": "parallel", "J_meV": 8.1}, {"pair": "Cr–V", "distance_Å": 3.06, "neighbours": 1, "spins": "opposed", "J_meV": -19.6}, {"pair": "Cr–V", "distance_Å": 4.49, "neighbours": 2, "spins": "opposed", "J_meV": 1.6}, {"pair": "Cr–V", "distance_Å": 4.56, "neighbours": 2, "spins": "parallel", "J_meV": 1.3}, {"pair": "Cr–V", "distance_Å": 4.63, "neighbours": 2, "spins": "opposed", "J_meV": 4.8}, {"pair": "Cr–V", "distance_Å": 5.75, "neighbours": 2, "spins": "opposed", "J_meV": -7.3}, {"pair": "Cr–V", "distance_Å": 6.46, "neighbours": 1, "spins": "opposed", "J_meV": -2.4}, {"pair": "Cr–Cr", "distance_Å": 3.4, "neighbours": 2, "spins": "parallel", "J_meV": 5.6}]}, "structure": {"cell": {"a": 6.064, "b": 3.474, "c": 8.559, "beta": 104.83}, "sites": [["Cr", "2e", 0.2362, 0.25, 0.4884], ["V", "2e", 0.3805, 0.25, 0.8586], ["S", "2e", 0.5352, 0.25, 0.3413], ["S", "2e", 0.7523, 0.25, 1.0028], ["S", "2e", 0.9859, 0.25, 0.6616]], "relaxed_in": "r²SCAN", "starting_structure": "a calculated one from the Alexandria database"}, "ground_state": {"method": "r²SCAN", "program": "dft", "energy_above_hull_meV_per_atom": 11, "magnetic_order": "antiferromagnetic"}, "notes_on_the_results": {"notes": ["The couplings are from the energies of collinear orders, with the relaxed crystal held. 27 runs were made, in cells of up to 20 atoms, of which 1 is left out, for moments that changed their sizes or directions. The k-meshes have 60 to 120 points.", "They are fitted to E = −Σ J e·e over pairs of unit vectors, so a positive J favours parallel spins. There are 16 couplings, out to 6.7 Å, which take in those of longer bonds. Of the couplings, 7 are too small to tell from none, and taken as none. The fit has no separate term for 3 bonds within that reach. The fit misses the energies by 1.8 meV per spin, where those energies span 94 meV per spin. So large a misfit could hide weak couplings that matter, so the results are rough.", "All of one atom's couplings add up to: Cr +37.7, V +189 meV. In such a sum each counts as positive where it favours this order. In the model, parallel spins lie 24 meV per spin above this order, with the structure held.", "In the model this order is stable against every small turn, so no spiral, canting or other order lies lower.", "In a classical Monte Carlo (UppASD) it orders at 157 K, against 648 K in mean field. Many other orders have almost the same energy, and the order in which the simulated sample began may only be frozen in, so the Monte Carlo's figure is an upper bound.", "With the same couplings, quantum spins that all had one S would have mean-field and Curie–Weiss temperatures (S + 1)/S times as large as these classical ones. But the model's moments differ in size, and if the real spins do too, no such factor holds.", "The remaining notes are on the crystal's structure and ground state.", "Without a U, the gap in r²SCAN of a compound with moments on an open d shell can be several times too narrow."]}, "run_times": {"this_property": ["r²SCAN single point, 23 runs (20 atoms, spin-polarised): from 9 s to 68 s (both of those: 60 k-points) on 16 vCPUs, summing to 6.7 min.", "r²SCAN single point, 4 runs (10 atoms, 120 k-points, spin-polarised): 21 to 38 s each on 4 vCPUs (AMD EPYC), summing to 2.0 min.", "UppASD, classical Heisenberg Monte Carlo temperature scan with the model's ground state and spin waves (8 spins and 52 couplings per cell, supercells of some thousands of spins): 25 s on 16 vCPUs (AMD EPYC).", "Together these used 2.0 vCPU-hours."]}}